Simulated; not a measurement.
{"formula": "SrNi2Pt", "space_group": "R-3m", "property": "electric field gradients and quadrupole couplings", "method": {"name": "r²SCAN", "program": "our DFT code", "known_error": "These runs use's own PAW data, which differ from the ground state's."}, "notes": ["The gradients are for atoms at rest. Vzz is the tensor's principal value of largest size. A coupling is the size of eQVzz/h, for the isotope's tabulated quadrupole moment Q (Stone, IAEA, INDC(NDS)-0833, 2021).", "Spin–orbit coupling is left out, which can move the gradients at and beside Pt. In our tests it moved some heavy elements' by next to nothing, and Bi's in Bi₂Se₃ by over half.", "We haven't compared a gradient at Pt with measurement, so the known error doesn't cover it."], "caution": "Some of these results are doubtful; see the notes after them.", "values": {"sites": {"Sr": {"Vzz_1e21_V_per_m2": -8.35, "asymmetry": 0.0, "isotope": "87Sr", "quadrupole_coupling_size_MHz": 61.6, "highest_NQR_line_MHz": 10.3}, "Ni": {"Vzz_1e21_V_per_m2": -3.55, "asymmetry": 0.0, "isotope": "61Ni", "quadrupole_coupling_size_MHz": 13.9, "highest_NQR_line_MHz": 6.95}, "Pt": {"Vzz_1e21_V_per_m2": 11.4, "asymmetry": 0.0, "Vzz_axis": "along c"}}}, "structure": {"cell": {"a": 4.215, "c": 15.156}, "sites": [["Sr", "3a", 0, 0, 0], ["Ni", "6c", 0, 0, 0.1847], ["Pt", "3b", 0, 0, 0.5]], "relaxed_in": "r²SCAN", "starting_structure": "a calculated one from the Alexandria database"}, "ground_state": {"method": "r²SCAN", "program": "our DFT code", "energy_above_hull_meV_per_atom": 114, "magnetic_order": "none"}, "notes_on_the_results": {"notes": ["By Löwdin's projections in our DFT code, Pt's d orbitals hold 9.03 electrons, and dxy + dx²−y² − (dxz + dyz)/2 − dz² is −0.33, with z along the axis of Vzz. These counts move charge from anions to cations, so they compare only between sites with like neighbours, and to about 0.03 electron. A positive imbalance makes Vzz more positive, but uneven p orbitals, which aren't counted, often outweigh it.", "The gradient at Pt is what is left of large parts that cancel.", "The gradient at Ni is less sure than the known error says. In our repeats of gradients over 0.3 × 10²¹ V/m² that passed our other checks, our DFT code's and VASP's sizes differed by over a quarter at 17 of 48 sites of Ni, against 4% of the sites of most other elements.", "At Sr and Ni, a coarser mesh of k-points may change the gradient by up to a quarter, or by 0.04 × 10²¹ V/m² where it is small."]}, "run_times": {"this_property": ["Our DFT code, r²SCAN single point with electric field gradients (4 atoms, 15,680 k-points): 98 s on 4 vCPUs (Intel Xeon).", "Our DFT code, r²SCAN single point with electric field gradients on a coarser k-mesh as a check (4 atoms, 5,600 k-points): 38 s on 4 vCPUs (Intel Xeon).", "Our DFT code, r²SCAN single point (4 atoms, 3,125 k-points): 48 s on 4 vCPUs (Intel Xeon).", "Together these used 12 vCPU-minutes."]}}